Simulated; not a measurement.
{"formula": "SrMg2Ge2", "space_group": "I4/mmm", "property": "plasma frequency and Fermi velocity", "method": {"name": "r²SCAN", "program": "The DFT code and BoltzTraP2 26.3.1", "known_error": "In our tests on 28 metals, its plasma frequencies missed the measured ones by 13% in the median and were mostly too high, most of all in the magnets Fe and FeSn, at 1.7 and 2.6 times the measured."}, "notes": ["BoltzTraP2 interpolated the bands from 161 irreducible k-points. The sums over the Fermi surface are at 300 K, without spin–orbit coupling. The plasma frequency is Drude's, unscreened. All electrons are taken to have one mean free path λ, which isn't calculated. Correlations that make electrons heavier are left out."], "values": {"plasma_frequency_eV": 2.79, "rms_fermi_velocity_1e5_m_per_s": 5.58, "resistivity_times_mean_free_path_1e-16_ohm_m2": 36.9, "lowest_plasma_frequency_eV": 2.75, "highest_plasma_frequency_eV": 2.88, "resistivity_times_mean_free_path_along_best_axis_1e-16_ohm_m2": 32.8, "resistivity_times_mean_free_path_along_worst_axis_1e-16_ohm_m2": 39.3}, "structure": {"cell": {"a": 4.52, "c": 11.44}, "sites": [["Sr", "2a", 0, 0, 0], ["Mg", "4d", 0, 0.5, 0.25], ["Ge", "4e", 0, 0, 0.3869]], "relaxed_in": "r²SCAN", "starting_structure": "a calculated one from the Alexandria database"}, "ground_state": {"method": "r²SCAN", "program": "dft", "energy_above_hull_meV_per_atom": 0, "magnetic_order": "none"}, "notes_on_the_results": {"notes": ["The plasma frequency is 2.75 eV in the ab plane and 2.88 along c, with a root mean square of 2.79. On their own k-mesh, these sums have 0.22 states per eV and atom at the Fermi level.", "The resistivity times λ is 39.3 × 10⁻¹⁶ Ω m² in the ab plane and 32.8 along c, with a harmonic mean of 36.9."]}, "run_times": {"this_property": ["r²SCAN single point with band energies, 3 runs (5 atoms, 400 k-points): from 10 s (bands at 66 k-points) to 21 s (bands at 320 k-points) on 4 vCPUs (AMD EPYC), summing to 44 s.", "BoltzTraP2, band interpolation and Boltzmann transport, 2 runs (5 atoms, 5 bands): 5 s (66 irreducible k-points) and 6 s (161 irreducible k-points) on 4 vCPUs (Intel Xeon).", "Together these used 3.7 vCPU-minutes."]}}